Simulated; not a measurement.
{"formula": "Zr4Al11Si", "space_group": "Pmmm", "property": "optical response and colour of a metal", "method": {"name": "r²SCAN", "program": "dft", "known_error": "In our tests on 21 metals, its reflectance near 633 nm missed the measured one by 4 percentage points in the median, but by 19 to 28 in copper, TiN and AuAl₂, and in an earlier test by 38 in VN."}, "notes": ["The spectrum is that of independent particles, without local fields or spin–orbit coupling. The free electrons' damping isn't calculated, but taken as 0.1 eV. The transitions between bands are smeared by 0.1 eV, and their lifetimes, which would smooth peaks and dips, are left out.", "A reflectance is a flat surface's at normal incidence, and the colour is that of its mirror reflection in daylight. They and ε are means over polarisations. The film is free-standing and has that mean ε, and the sunlight is AM1.5G. The sphere is far smaller than the wavelength, and a value for a range is a mean over photon energy.", "The lowest plasmon is taken as the first energy at which ε₁ rises through zero with an ε₂ under 2, or under 5 if that zero is sharp. The strongest peak of energy loss can lie far higher. Over 8 eV ε₁ often grazes zero, so the plasmon can be many eV wide, and another zero could have counted. Its energy hasn't been tested against measurement."], "values": {"unscreened_plasma_energy_of_free_electrons_eV": 4.27, "least_unscreened_plasma_energy_over_polarisations_eV": 3.24, "polarisation_of_plasmon_and_onset": "along a", "lowest_plasmon_eV": 16.63, "interband_onset_eV": null, "reflectance_percent": {"450 nm": 54, "550 nm": 59, "633 nm": 59, "650 nm": 58}, "permittivity_at_633_nm": {"ε1": 5.8, "ε2": 33}, "interband_ε2": {"0.5 eV": 36, "0.75 eV": 24, "1 eV": 28, "1.25 eV": 26, "1.5 eV": 27, "2 eV": 32, "3 eV": 18, "5 eV": 13}, "colour_CIELAB": {"L*": 81, "a*": -1, "b*": 4, "C*": 4}, "sunlight_absorbed_by_an_opaque_piece_percent": 42, "daylight_through_a_10_nm_film_percent": 15, "width_of_hyperbolic_range_eV": 0.0, "absorption_of_a_small_sphere_in_water_um2_per_um3": {"400 to 700 nm": 11, "700 to 1350 nm": 4.3}, "mean_interband_ε2_from_800_to_2500_nm": 27}, "structure": {"cell": {"a": 3.967, "b": 4.007, "c": 17.131}, "sites": [["Zr", "2q", 0, 0, 0.1207], ["Zr", "2t", 0.5, 0.5, 0.3855], ["Al", "1b", 0.5, 0, 0], ["Al", "1d", 0.5, 0, 0.5], ["Al", "1e", 0, 0.5, 0], ["Al", "2q", 0, 0, 0.3715], ["Al", "2r", 0, 0.5, 0.2507], ["Al", "2s", 0.5, 0, 0.2508], ["Al", "2t", 0.5, 0.5, 0.1244], ["Si", "1g", 0, 0.5, 0.5]], "relaxed_in": "r²SCAN", "starting_structure": "a calculated one from the Materials Project"}, "ground_state": {"method": "r²SCAN", "program": "dft", "energy_above_hull_meV_per_atom": 20, "magnetic_order": "none"}, "notes_on_the_results": {"notes": ["The free electrons' plasma energy is 4.27 eV (4.8 along a, 4.6 along b and 3.2 along c). The plasmon is given for light polarised along a, where the crystal conducts best. That polarisation's ε₁ first rises through zero at 0.95 eV, but with an ε₂ of 22 that is too damped to count as a plasmon. The lowest zero that is sharp, or has little loss, is the plasmon at 16.63 eV.", "Up to 8 eV, the mean ε₂ of the transitions between bands has a local peak of 33 at 2.0 eV. For light polarised along a, the ε₂ of the transitions between bands is already over 1 at 0.3 eV, the lowest energy that is looked at, so no onset is given. A clear window, in which it stays under 1 just above the plasmon, is looked for only where the plasmon lies under 5 eV.", "At 633 nm, depending on the polarisation, it reflects 59% along a, 55% along b and 63% along c, a contrast of 8 points.", "The absorption of a small sphere of it in water has no strong, clear peak between 0.5 and 5 eV, but rises to 39 μm² per μm³ by 5 eV. The sphere's plasmon needs ε₁ near −3.5 and a small ε₂.", "From 2.00 eV to 3.43 eV, ε₁ is negative for one polarisation and positive for another, and that is the widest of several such stretches. But to count as hyperbolic it has to be larger in size than ε₂ in both, and no such range is 0.05 eV wide. Within that stretch it comes nearest at 2.16 eV, where ε is 0.77 + 27i along a, 5.4 + 27i along b and −7.0 + 34i along c."]}, "run_times": {"this_property": ["r²SCAN single point with independent-particle optics (16 atoms, 224 k-points, 112-point k-mesh for the optics, 145 bands, k·p interpolation between the k-points): 2.3 min on 4 vCPUs (AMD EPYC)."]}}